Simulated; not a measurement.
{"formula": "MnC12N4H8Se2Cl2", "space_group": "P-1", "property": "altermagnetism and spin splitting", "method": {"name": "r²SCAN+rVV10", "program": "dft", "known_error": "Its classing of a given order agreed with a second analysis for all 137 antiferromagnets in our tests, so it is as sure as the calculated order and structure."}, "notes": ["The remaining notes are on the crystal's structure and ground state.", "Without a U, the gap in r²SCAN+rVV10 of a compound with moments on an open d shell can be several times too narrow.", "r²SCAN+rVV10 can choose the wrong magnetic order, or give one to a crystal that really has none."], "values": {"is_altermagnet": false, "largest_spin_moment_within_a_sphere_μB": 4.28}, "structure": {"cell": {"a": 3.693, "b": 9.228, "c": 10.59, "alpha": 79.65, "beta": 82.22, "gamma": 82.74}, "sites": [["Mn", "1a", 0, 0, 0], ["C", "2i", 0.0635, 0.5066, 0.6842], ["C", "2i", 0.0593, 0.3545, 0.1363], ["C", "2i", 0.0739, 0.4803, 0.1858], ["C", "2i", 0.0934, 0.7675, 0.7821], ["C", "2i", 0.2078, 0.6217, 0.6015], ["C", "2i", 0.2217, 0.7556, 0.6482], ["N", "2i", 0.1335, 0.8967, 0.8161], ["N", "2i", 0.3535, 0.8744, 0.5759], ["H", "2i", 0.0519, 0.4023, 0.652], ["H", "2i", 0.1672, 0.3452, 0.0377], ["H", "2i", 0.195, 0.5737, 0.1255], ["H", "2i", 0.3136, 0.6145, 0.502], ["Se", "2i", 0.3326, 0.0133, 0.6742], ["Cl", "2i", 0.4911, 0.1687, 0.8959]], "relaxed_in": "r²SCAN+rVV10", "starting_structure": "a measured one from the Crystallography Open Database"}, "ground_state": {"method": "r²SCAN+rVV10", "program": "dft", "energy_above_hull_meV_per_atom": 302, "magnetic_order": "antiferromagnetic"}, "notes_on_the_results": {"notes": ["In the calculated order, spins are opposed in all of the Mn–Mn pairs at 3.69 Å. The real crystal's pattern can be another.", "It isn't an altermagnet, since a translation takes one spin's atoms to the other's, which makes the two spins' bands the same at every k-point. None of the orders that were searched is one."]}}